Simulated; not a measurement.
{"formula": "CrSeS", "space_group": "P6_3mc", "property": "magnetic ground state among collinear orders", "method": {"name": "r²SCAN+rVV10", "program": "dft", "known_error": "On insulators without a U in our tests, it told rightly whether a magnet has a net moment or is an antiferromagnet in 124 of 135, missed measured ordered moments by 0.4 μB on average, and gave an order to 9 of 22 that really have none. Its competing phases and elements may have used one too. Put on one zero, their energies agreed within 0.13 meV per atom in nine of ten, but about one magnetic run in fifty ended in another state."}, "notes": ["The moments are spins alone, and a site's is that within a sphere whose radius is about 0.4 of its atom's shortest bond.", "Without a U, the gap in r²SCAN+rVV10 of a compound with moments on an open d shell can be several times too narrow."], "caution": "Some of these results are doubtful; see the notes after them.", "values": {"magnetic_order": "antiferromagnetic", "kind_of_order_is_decided_in_this_method": false, "net_moment_μB_per_formula_unit": 0.0, "site_moments_μB": {"Cr": [1.9, -1.9], "Se": [0.07, -0.07], "S": [0.05, -0.05]}, "list_of_orders": [{"order": "the ground state's order (spins opposed in 2/3 of the Cr–Cr pairs at 3.21 Å, 1/3 at 5.57 Å and all at 6.24 Å)", "energy_meV_per_magnetic_atom": -199}, {"order": "spins opposed in 2/3 of the Cr–Cr pairs at 3.21 Å, 2/3 at 5.57 Å and none at 6.24 Å", "energy_meV_per_magnetic_atom": -154}, {"order": "spins opposed in 2/3 of the Cr–Cr pairs at 3.21 Å, 2/3 at 5.57 Å and all at 6.24 Å", "energy_meV_per_magnetic_atom": -152}, {"order": "parallel spins", "energy_meV_per_magnetic_atom": 0}]}, "structure": {"cell": {"a": 3.214, "c": 12.488}, "sites": [["Cr", "2a", 0, 0, 0], ["Se", "2b", "1/3", "2/3", 0.1298], ["S", "2b", "1/3", "2/3", 0.8878]], "relaxed_in": "r²SCAN+rVV10", "starting_structure": "a calculated one from the Open Quantum Materials Database"}, "ground_state": {"method": "r²SCAN+rVV10", "program": "dft", "energy_above_hull_meV_per_atom": 202}, "notes_on_the_results": {"notes": ["By their coarse meshes of k-points, the list's energies can be several meV off.", "The magnetic order is undecided, since the states that were compared may fill their orbitals differently. The values are for the one that ends lowest. Spins are opposed in 2/3 of the Cr–Cr pairs at 3.21 Å.", "This is the lowest state found from 26 collinear starts. The list's distances and energies, per Cr, are from rougher runs with fewer k-points, on one structure close to the final one. With the two compared states relaxed and with the full k-points, this state lies 143 meV per Cr below parallel spins. The list leaves out further states, from +6.6 up. In the list, the states at −154, −152 and 0 are metals.", "This order drops a symmetry axis through the Cr ions, whose partly filled d level can then take a filling of its orbitals that parallel spins may have missed. So its difference from parallel spins may not be a coupling of the spins, and the order is in doubt.", "Parallel spins gain 77 meV per Cr over the state without moments, to which they first led, when they are relaxed from the opposed order's symmetrised structure and larger moments. That shifts atoms by up to 0.08 Å, and the gain includes any tilts or other moves that come with it. The comparison of the orders is with that state.", "In its magnetic order, a distortion strains the crystal by up to 0.6%, which is averaged out in the structure that is given."]}}